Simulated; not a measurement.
{"subject": "Si₃Ge with O on 2.08% of the Si sites (7.5×10²⁰ cm⁻³)", "series": ["Dopants on 2.08% of the Si sites of Si₃Ge (7.5×10²⁰ cm⁻³)", "O on Si in Si₃Ge"], "host": {"name": "Si₃Ge", "space_group": "P-4m2", "conventional_vectors_ang": {"a": [0.0, -3.886, 0.0], "b": [3.886, 0.0, 0.0], "c": [0.0, 0.0, 5.493]}, "about": "Its lattice was relaxed beforehand in our DFT code, with r²SCAN. It's an ordered model of an alloy whose real crystals are usually disordered.", "conduction_edge_at": "M", "valence_edge_at": "Γ"}, "cell": {"about": "One neutral dopant in a periodic cell with the undoped lattice, so the dopants form an ordered array, all of them substitutional, with no pairs, clusters or compensating defects. It doesn't show whether so much can be dissolved, or how much of it would be active in a real sample. In particular, one neutral dopant can't form a negative DX centre by taking another's electron.", "formula": "Ge16Si47O", "nearest_dopants_apart_ang": 11.0, "vectors_ang": [[0.0, 0.0, -10.985], [7.771, 7.771, 5.493], [7.771, -7.771, -5.493]]}, "structure": {"method": "r²SCAN in VASP 6.6.1 (our patched build), on a k-mesh of 3×3×3, through Γ, with our own optimiser. PBEsol first relaxed 7 starts with no symmetry in a cell of 64 atoms: the dopant on each of the 2 distinct sites, and on the best one or two, with its neighbours moved out or in, with a bond broken in either of two ways, and shaken. r²SCAN then relaxed the lowest few there, each with the symmetry that it nearly had, and the best once more with no symmetry and a bond stretched. A form with less symmetry is taken only if it's lower by about 0.03 eV. In r²SCAN, a dopant whose valence differs from the replaced atom's began with a moment, and unless one is given lost it, or was lower without it. A hybrid's own relaxation, which wasn't run, might trap a carrier that this leaves free.", "known_error": "The search can miss a lower form for a dopant with two or more spare electrons. ", "site": "Si 2g, beside 2 Si and 2 Ge", "point_group": "mm2", "keeps_the_site's_symmetry": true, "dopant's_move_ang": 1.07, "bonds_ang": ["Si 1.693", "Si 1.693", "Ge 3.087", "Ge 3.087"], "the_replaced_atom's_bonds_ang": ["Si 2.362", "Si 2.362", "Ge 2.396", "Ge 2.396"], "atoms_near_the_dopant_ang": ["O 0.000 0.000 0.000", "Si 1.643 0.000 0.406", "Si -1.643 0.000 0.406", "Ge 0.000 -1.753 -2.541", "Ge 0.000 1.753 -2.541", "Si 1.929 -1.970 1.660", "Si -1.929 -1.970 1.660", "Si -1.929 1.970 1.660", "Si 1.929 1.970 1.660", "Ge 0.000 -1.981 3.069", "Ge 0.000 1.981 3.069", "Si 3.674 0.000 -1.040", "Si -3.674 0.000 -1.040", "Si 0.000 3.759 -1.092", "Si 0.000 -3.760 -1.093"], "other_forms": [{"energy_over_it_eV": 0.83, "site": "Si 2g, beside 2 Si and 2 Ge", "point_group": "m", "keeps_the_site's_symmetry": false, "dopant's_move_ang": 0.77, "bonds_ang": ["Si 1.739", "Ge 2.171", "Ge 2.171", "Si 3.066"]}]}, "lattice_strain": {"method": "r²SCAN in VASP 6.6.1 (our patched build): the doped cell's stress, less the undoped cell's and corrected for the plane waves' cutoff and the forces left on its atoms, over the host's stiffness. This is the strain that would free the cell, to first order, averaged over the dopant's orientations. It includes the free carriers' own effect. The bands below are at the undoped lattice, and the gap's further change is the undoped host's under this strain, in r²SCAN.", "known_error": "Against measured lattices, for 17 dopants in Si, Ge, diamond, GaAs, GaSb and two oxides, the median error in the strain over the dopants' density was 0.25 Å³, or 9%, with every sign right, which passed our check. In those oxides, Nb's in SrTiO₃ was 1% too large, and Sn's in In₂O₃ 37% too small. It has no layered host.", "mean_linear_strain_percent": -0.271, "by_axis_percent": {"across c": -0.81, "along c": 0.807}, "linear_strain_over_the_dopants'_density_ang3": -3.59, "gap's_further_change_eV": -0.105}, "bands": {"method": "Each method is a self-consistent run in VASP 6.6.1 (our patched build) on the structure above, with a Gaussian smearing of 0.08 eV and no spin–orbit coupling. Our own script unfolds its orbitals by projecting them on the host's Bloch states. A doped cell's band edge is where most of the weight of the host's edge state has gone, so the dopant's own states may lie in the gap beyond it. Where the dopant splits degenerate states, an edge or valley is the mean of those that fold onto one k-point of the cell. Changes are from the same cell with no dopant, and an edge's own shift is against the mean potential at the cores of the host's atoms beyond the dopant's neighbours. A share on an atom is that of the weight within all the atoms' spheres. Carriers count as free where over half of their orbital (or 35%, if that gives a whole number of them) lies on the host's few states nearest the edge, or nearly all on its nearest dozen, and the edge itself holds some. Two filled orbitals that share one such state evenly count as one. The plane waves reach 430 eV, with the PAW files Ge_GW, O_GW and Si_GW. Levels are from the doped cell's valence edge, and their ranges are over the k-points that were run. The dopant's own are the states with over a quarter of their weight on it, within the energies that were looked at. For these levels, an edge that isn't well defined is taken as the undoped cell's, aligned by the potential at the cores, or, in a cell with no free carriers or partly filled band, as its lowest empty level, if that is higher.", "known_error": "Which of a dopant's carriers are bound, and its own levels, weren't checked against measurements, and one dopant in a cell can't be a mixture of charge states. Mo on 6.25% of In₂O₃'s In sites has no free electrons here in HSE06, though measured Mo-doped films have 2 to 5×10²⁰ cm⁻³. In our tests on F in ZnO and Al in Si, a cutoff of 620 eV with finer grids moved the meta-GGAs' change of gap, Fermi level and mass by at most 1%. For Al in 54 atoms of Si, a finer k-mesh moved HSE06's by 3%, 1% and under 1%. The array's shape matters. For 147 dopants in two shapes of cell, scaled to one concentration, r²SCAN's change of gap differed by a median of 0.012 eV (28% of it), and for one in ten by over 0.04 eV, or more than its own size.", "HSE06, a screened hybrid": {"k_mesh": "2×2×2, shifted off Γ", "spin": "It was run without spin.", "outcome": "It gives no free carriers.", "undoped_gap_eV": 0.907, "conduction_edge": {"note": "It isn't well defined, since the dopant spreads its weight over levels that lie well apart.", "split_between": [{"shift_eV": -0.138, "weight_percent": 38}, {"shift_eV": 0.333, "weight_percent": 49}]}, "valence_edge": {"shift_eV": -0.181, "weight_kept_percent": 75, "on_the_dopant_percent": 1.6, "split_between": [{"shift_eV": -0.181, "weight_percent": 75}, {"shift_eV": 0.769, "weight_percent": 14}]}, "gap_between_the_cell's_filled_and_empty_bands_at_the_k_points_run_eV": 0.541, "next_valleys": [{"band": "conduction", "at": "0.33 of the way from Γ to Z", "from_the_edge_when_undoped_eV": 0.179, "change_eV": null}], "conduction_band_at_the_level_that_one_electron_for_each_dopant_would_reach": {"slope_over_the_undoped_band's": 0.91, "at_each_pair_of_k_points": [0.96, 0.87], "with_only_the_seven_nearest_put_down_to_the_array": 0.91, "with_the_array's_own_slowing": 0.9, "weight_kept_percent": 86, "on_the_dopant_percent": 1.3, "mostly_in_its_shell": "s", "on_the_replaced_atom_when_undoped_percent": 1.5}, "impurity_bands_in_the_gap": [{"range_at_its_few_k_points_eV": [0.71, 1.13], "on_the_dopant_percent": 1, "on_its_neighbours_percent": 48, "can_hold_electrons": 2}], "energies_looked_at_eV": [-0.9, 2.9], "notes": ["Its k-mesh is too coarse to give a wide band's mean level or filling, and may part one such band into several entries."]}, "r²SCAN, a meta-GGA": {"k_mesh": "6×6×6, shifted off Γ", "spin": "It was run without spin.", "outcome": "It gives no free carriers.", "undoped_gap_eV": 0.553, "conduction_edge": {"note": "It isn't well defined, since the dopant spreads its weight over levels that lie well apart.", "split_between": [{"shift_eV": -0.079, "weight_percent": 36}, {"shift_eV": 0.329, "weight_percent": 47}]}, "valence_edge": {"note": "It isn't well defined, since the dopant spreads its weight over levels that lie well apart.", "split_between": [{"shift_eV": -0.244, "weight_percent": 24}, {"shift_eV": -0.171, "weight_percent": 43}, {"shift_eV": 0.473, "weight_percent": 20}]}, "gap_between_the_cell's_filled_and_empty_bands_at_the_k_points_run_eV": 0.265, "next_valleys": [{"band": "conduction", "at": "0.33 of the way from Γ to Z", "from_the_edge_when_undoped_eV": 0.189, "change_eV": null}], "conduction_band_at_the_level_that_one_electron_for_each_dopant_would_reach": {"slope_over_the_undoped_band's": 0.9, "at_each_pair_of_k_points": [0.95, 0.86], "with_only_the_seven_nearest_put_down_to_the_array": 0.89, "with_the_array's_own_slowing": 0.89, "weight_kept_percent": 84, "on_the_dopant_percent": 1.4, "mostly_in_its_shell": "s", "on_the_replaced_atom_when_undoped_percent": 1.5}, "impurity_bands_in_the_gap": [{"mean_eV": 0.41, "range_eV": [0.21, 0.73], "filled_percent": 0, "on_the_dopant_percent": 1, "on_its_neighbours_percent": 47, "can_hold_electrons": 2}], "energies_looked_at_eV": [-1.2, 2.3]}, "TASK, a meta-GGA made for band gaps": {"k_mesh": "6×6×6, shifted off Γ", "spin": "It was run without spin.", "outcome": "It gives no free carriers.", "undoped_gap_eV": 0.756, "conduction_edge": {"note": "It isn't well defined, since the dopant spreads its weight over levels that lie well apart.", "split_between": [{"shift_eV": -0.197, "weight_percent": 26}, {"shift_eV": 0.306, "weight_percent": 59}]}, "valence_edge": {"note": "It isn't well defined, since the dopant spreads its weight over levels that lie well apart.", "split_between": [{"shift_eV": -0.276, "weight_percent": 25}, {"shift_eV": -0.184, "weight_percent": 44}, {"shift_eV": 0.559, "weight_percent": 22}]}, "gap_between_the_cell's_filled_and_empty_bands_at_the_k_points_run_eV": 0.294, "next_valleys": [{"band": "conduction", "at": "0.33 of the way from Γ to Z", "from_the_edge_when_undoped_eV": 0.254, "change_eV": null}], "conduction_band_at_the_level_that_one_electron_for_each_dopant_would_reach": {"slope_over_the_undoped_band's": 0.9, "at_each_pair_of_k_points": [0.94, 0.86], "with_only_the_seven_nearest_put_down_to_the_array": 0.89, "with_the_array's_own_slowing": 0.89, "weight_kept_percent": 85, "on_the_dopant_percent": 1.4, "mostly_in_its_shell": "s", "on_the_replaced_atom_when_undoped_percent": 1.5}, "impurity_bands_in_the_gap": [{"mean_eV": 0.47, "range_eV": [0.26, 0.79], "filled_percent": 0, "on_the_dopant_percent": 1, "on_its_neighbours_percent": 49, "can_hold_electrons": 2}], "energies_looked_at_eV": [-1.2, 2.7]}, "LAK, a meta-GGA made for gaps and bonding": {"k_mesh": "6×6×6, shifted off Γ", "spin": "It was run without spin.", "outcome": "It gives no free carriers.", "undoped_gap_eV": 0.929, "conduction_edge": {"note": "It isn't well defined, since the dopant spreads its weight over levels that lie well apart.", "split_between": [{"shift_eV": -0.257, "weight_percent": 25}, {"shift_eV": 0.27, "weight_percent": 61}]}, "valence_edge": {"shift_eV": -0.174, "weight_kept_percent": 74, "on_the_dopant_percent": 1.9, "split_between": [{"shift_eV": -0.174, "weight_percent": 74}, {"shift_eV": 0.671, "weight_percent": 17}]}, "gap_between_the_cell's_filled_and_empty_bands_at_the_k_points_run_eV": 0.438, "next_valleys": [{"band": "conduction", "at": "0.33 of the way from Γ to Z", "from_the_edge_when_undoped_eV": 0.156, "change_eV": null}], "conduction_band_at_the_level_that_one_electron_for_each_dopant_would_reach": {"slope_over_the_undoped_band's": 0.87, "at_each_pair_of_k_points": [0.94, 0.83], "with_only_the_seven_nearest_put_down_to_the_array": 0.87, "with_the_array's_own_slowing": 0.86, "weight_kept_percent": 80, "on_the_dopant_percent": 1.7, "mostly_in_its_shell": "s", "on_the_replaced_atom_when_undoped_percent": 1.5}, "impurity_bands_in_the_gap": [{"mean_eV": 0.78, "range_eV": [0.61, 1.07], "filled_percent": 0, "on_the_dopant_percent": 1, "on_its_neighbours_percent": 51, "can_hold_electrons": 2}], "energies_looked_at_eV": [-1.0, 2.8]}, "agreement": "The methods agree on the number of free carriers."}, "repeat_in_a_second_code": {"method": "This case was drawn to be run in PBEsol in both VASP and Quantum ESPRESSO 7.5 (PseudoDojo's norm-conserving potentials, at 90 Ry), on the same structure and k-points. That tests the programs and potentials, and not the functional or our unfolding, since both take VASP's weights. Nor are these strains predictions, as the atoms aren't at rest in PBEsol.", "conduction_band's_slope_over_the_undoped_one's": {"VASP": 0.906, "Quantum ESPRESSO": 0.903, "difference_percent": 0}, "linear_strain_over_the_dopants'_density_ang3": {"VASP": -3.47, "Quantum ESPRESSO": -3.31, "difference_percent": 5}}, "run_times": ["PBEsol bands of the doped cell in Quantum ESPRESSO (64 atoms): 1,312 s on 32 vCPUs (Intel Xeon).", "PBEsol bands of the undoped cell in Quantum ESPRESSO (64 atoms): 1,480 s on 32 vCPUs (AMD EPYC)."]}